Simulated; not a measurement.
{"formula": "CaY2Te3", "space_group": "P-3m1", "property": "plasma frequency and Fermi velocity", "method": {"name": "r²SCAN+rVV10", "program": "The DFT code and BoltzTraP2 26.3.1", "known_error": "In our tests on 28 metals, its plasma frequencies missed the measured ones by 13% in the median and were mostly too high, most of all in the magnets Fe and FeSn, at 1.7 and 2.6 times the measured."}, "notes": ["BoltzTraP2 interpolated the bands from 2234 irreducible k-points. The sums over the Fermi surface are at 300 K, without spin–orbit coupling. The plasma frequency is Drude's, unscreened. All electrons are taken to have one mean free path λ, which isn't calculated. Correlations that make electrons heavier are left out."], "values": {"plasma_frequency_eV": 3.11, "rms_fermi_velocity_1e5_m_per_s": 5.19, "resistivity_times_mean_free_path_1e-16_ohm_m2": 30.0, "lowest_plasma_frequency_eV": 1.49, "highest_plasma_frequency_eV": 3.67, "resistivity_times_mean_free_path_along_best_axis_1e-16_ohm_m2": 22.1, "resistivity_times_mean_free_path_along_worst_axis_1e-16_ohm_m2": 107}, "structure": {"cell": {"a": 4.392, "c": 10.695}, "sites": [["Ca", "1a", 0, 0, 0], ["Y", "2d", "1/3", "2/3", 0.3454], ["Te", "1b", 0, 0, 0.5], ["Te", "2d", "1/3", "2/3", 0.8274]], "relaxed_in": "r²SCAN+rVV10", "starting_structure": "a calculated one from the Open Quantum Materials Database"}, "ground_state": {"method": "r²SCAN+rVV10", "program": "dft", "energy_above_hull_meV_per_atom": 19, "magnetic_order": "none"}, "notes_on_the_results": {"notes": ["The plasma frequency is 3.67 eV in the ab plane and 1.49 along c, with a root mean square of 3.11. On their own k-mesh, these sums have 0.41 states per eV and atom at the Fermi level.", "The resistivity times λ is 22.1 × 10⁻¹⁶ Ω m² in the ab plane and 107 along c, with a harmonic mean of 30.0."]}, "run_times": {"this_property": ["r²SCAN+rVV10 single point with band energies (6 atoms, 243 k-points, bands at 60 k-points): 14 s on 4 vCPUs (AMD EPYC).", "r²SCAN+rVV10 single point with band energies, 8 runs (6 atoms, 243 k-points): from 8 s (bands at 119 k-points) to 27 s (bands at 2,234 k-points) on 16 vCPUs (AMD EPYC), summing to 95 s.", "BoltzTraP2, band interpolation and Boltzmann transport, 5 runs (6 atoms, 3 bands): from 3 s (303 irreducible k-points) to 26 s (2,234 irreducible k-points) on 4 vCPUs (AMD EPYC), summing to 43 s.", "Together these used 29 vCPU-minutes."]}}